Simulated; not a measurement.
{"material": "amorphous SiO₂/largely crystalline HfO₂ with an oxide layer of 75% Cs and 25% Ga", "family": "dipole layers between amorphous silica and largely crystalline hafnia", "design": {"dopant": "Ga", "codopant": "Cs", "share": 75}, "added_cations_1e14_per_cm2": {"Cs": 5.44, "Ga": 1.81}, "method": "Learned potentials made this structure. NEP89 quenched the two films, and PET-MAD relaxed them, and then, with every mass set to 25 u, melted the middle of the stack at 5000 K, held it at 3200 K for 4.5 ps, cooled it to 1400 K in 9 ps and then to 100 K, and relaxed it. r²SCAN at 500 eV (PAW, Γ point, dipole correction) then relaxed it for up to 12 steps, towards 0.12 eV/Å. Atoms tagged 0 stayed where the potentials put them, and those tagged 2 moved as one body. The undoped stacks' and crystalline oxides' values were calculated beforehand in the DFT code, with the same PAW files. A threshold shift is the vacuum step of a blank, which is the same stack with a layer of HfO₂, less this stack's.", "check_against_measurements": "This method missed its check: for six elements, differences between mean shifts were 0.32 V off, where 0.25 was allowed and predicting no change gives 0.44. That supports a large change's direction, and not its size. The other quantities are unchecked. No measured shift was compared for Cs. No measured shift was compared for Ga.", "limits": "There is no silicon channel, gate metal or fixed charge, and the layer was put at the interface by hand. The potentials have no explicit long-range electrostatics. PET-MAD's energies favour large dipoles more than r²SCAN's do, so it probably exaggerates differences between layers. The slab's free faces can set its gap. The melt's height is fixed by an assumed volume for each oxide, which the added thickness mostly repeats.", "note": "This is one small glass. Its step scatters from glass to glass by 0.6 to 1.2 V, depending on the layer, so only the mean of many is a prediction. A state's shares are as the DFT code divides it among the atoms, and another division would give other shares.", "zero_of_the_shifts": "The blank only adds HfO₂ to HfO₂, which should shift nothing, yet its vacuum step lies 0.26 ± 0.05 V from that of the stack with no layer, for an unknown cause. So the zero of these shifts is unsure by about that much, and those from the blank were mostly more negative than the measured ones.", "threshold_shift_of_all_cells_V": {"mean": -1.679, "standard_error": 0.126, "cells": 123, "mean_from_the_stack_with_no_layer": -1.419}, "r2SCAN": {"vacuum_step_hafnia_less_silica_eV": 0.068, "slab_gap_eV": 3.883, "highest_filled_state_shares": {"O": 0.95, "Si": 0.0, "Hf": 0.05, "Ga": 0.0, "Cs": 0.0}, "lowest_empty_state_shares": {"O": 0.61, "Si": 0.23, "Hf": 0.01, "Ga": 0.01, "Cs": 0.14}, "threshold_shift_V": -1.694, "largest_force_left_eV_per_angstrom": 0.052, "dopants": {"Cs": {"effective_coordination_number": 5.4, "oxygen_bond_angstrom": 3.081, "share_of_its_oxygens_on_Si": 0.69, "share_of_its_oxygens_on_Hf": 0.31}, "Ga": {"effective_coordination_number": 3.9, "oxygen_bond_angstrom": 1.841, "share_of_its_oxygens_on_Si": 0.29, "share_of_its_oxygens_on_Hf": 0.57}}, "Si_O_Si_bridges": 44, "oxygens_on_one_Si": 8, "O_O_bonds": 0}, "structure_from_the_learned_potentials": {"cell_angstrom": [10.5, 10.5, 30.0], "elements": "O Si O O O O O O O O O O O Si Si Si O O Si Si O O O O Si Si O Si Si O Si O Si O O O O Si O Si Si O O O Si O O O O O Si O O O O O O O Si O Si O Si O O Si Si Si Si O O O O Hf O O O Hf O O O Hf O O Hf O O Hf Hf O O Hf O O O O Hf O O O O Hf Hf O Hf O Hf Hf O Hf O O O Hf O O Hf O O Hf O O O Hf Hf O Hf O O O O Hf Hf O O Hf O O O O O Hf O O Ga O Cs Cs O Ga O O Cs O Cs Cs Cs O", "tags": "10011000111011110011001000001110011011000111110101101001111000011100110012112122211122112221111112212122222121121222112122112111221221122111222111111111111111", "positions_angstrom": [[8.102, 9.186, 12.179], [8.002, 7.991, 6.056], [7.133, 3.147, 7.427], [7.75, 6.829, 9.607], [3.448, 6.875, 10.98], [8.863, 3.274, 5.519], [6.727, 7.056, 5.669], [1.797, 2.548, 8.506], [9.599, 7.064, 12.29], [0.874, 10.382, 16.268], [5.889, 5.269, 10.444], [3.029, 1.208, 6.592], [0.287, 9.41, 11.8], [6.646, 9.546, 11.57], [0.23, 4.344, 10.857], [8.959, 7.045, 17.85], [7.755, 9.486, 5.394], [6.931, 1.698, 5.17], [6.096, 4.789, 12.014], [3.946, 8.255, 11.834], [6.109, 5.636, 7.802], [7.339, 0.576, 7.53], [0.348, 2.775, 10.482], [2.779, 5.827, 8.408], [5.842, 5.8, 6.215], [6.678, 1.872, 8.297], [9.803, 2.257, 7.975], [6.895, 0.259, 5.972], [4.948, 9.084, 9.407], [7.627, 5.286, 12.513], [9.091, 5.575, 11.961], [10.271, 7.116, 8.187], [10.006, 3.238, 6.656], [1.511, 8.049, 9.791], [6.146, 3.149, 11.944], [5.298, 10.439, 5.974], [8.562, 1.988, 12.188], [7.169, 1.934, 11.504], [10.113, 4.796, 7.102], [2.876, 5.554, 6.808], [8.895, 7.682, 8.846], [7.08, 1.97, 9.838], [5.069, 5.257, 13.08], [6.41, 9.611, 9.928], [9.572, 8.657, 12.648], [10.342, 4.553, 12.466], [8.03, 8.326, 7.641], [1.494, 5.278, 10.483], [1.516, 6.285, 6.223], [5.63, 8.362, 12.083], [0.469, 9.269, 10.183], [4.183, 9.732, 8.14], [6.293, 0.58, 11.998], [0.881, 2.665, 6.007], [4.234, 6.1, 6.084], [9.465, 8.862, 9.759], [9.01, 5.476, 18.338], [3.878, 9.388, 10.606], [2.317, 6.568, 9.85], [3.01, 3.944, 6.614], [10.464, 6.344, 6.763], [6.355, 4.455, 5.4], [4.367, 0.51, 7.177], [9.364, 5.1, 10.391], [0.698, 0.3, 9.53], [6.236, 6.303, 9.264], [2.219, 2.569, 6.926], [7.271, 3.165, 5.814], [0.436, 1.873, 9.118], [5.18, 7.526, 9.111], [9.401, 7.14, 5.757], [5.075, 1.674, 8.08], [7.63, 10.055, 20.439], [9.104, 10.046, 24.402], [0.294, 2.162, 21.235], [0.417, 7.3, 21.191], [5.604, 8.582, 23.009], [9.234, 5.941, 20.613], [2.104, 0.805, 22.822], [2.105, 3.33, 23.01], [7.355, 0.839, 24.778], [5.676, 0.647, 20.61], [2.9, 5.164, 18.93], [9.192, 7.699, 19.396], [7.354, 7.464, 23.298], [3.853, 6.09, 24.77], [5.268, 9.435, 19.655], [1.994, 6.399, 17.221], [2.105, 10.047, 24.403], [3.856, 8.898, 24.83], [9.102, 0.799, 22.819], [4.792, 5.135, 18.08], [7.285, 2.001, 21.178], [5.656, 6.671, 19.012], [0.274, 10.168, 21.183], [7.559, 7.798, 17.546], [7.004, 3.224, 19.286], [3.855, 0.84, 24.773], [2.105, 8.58, 23.011], [5.958, 1.588, 18.932], [5.605, 6.056, 22.817], [2.081, 6.102, 20.53], [3.854, 2.215, 23.303], [9.104, 3.325, 23.014], [5.605, 4.799, 24.399], [7.351, 3.649, 24.828], [3.853, 7.466, 23.3], [0.028, 3.678, 18.27], [7.353, 8.898, 24.825], [6.932, 8.437, 19.454], [0.913, 4.828, 16.916], [0.356, 3.646, 24.828], [7.25, 7.284, 21.118], [5.605, 10.048, 24.402], [9.106, 8.577, 23.01], [0.352, 6.088, 24.778], [9.145, 0.993, 20.616], [3.881, 6.796, 21.181], [9.108, 6.049, 22.818], [0.479, 8.952, 19.696], [2.099, 6.054, 22.82], [3.855, 3.649, 24.828], [6.357, 4.047, 17.545], [1.913, 1.094, 20.589], [0.354, 7.46, 23.304], [10.176, 7.49, 16.911], [5.731, 5.803, 20.845], [1.294, 2.094, 18.751], [0.355, 8.896, 24.83], [7.354, 6.09, 24.77], [1.975, 7.764, 15.785], [2.104, 4.798, 24.402], [7.353, 2.212, 23.304], [7.588, 4.779, 20.653], [9.806, 10.44, 18.816], [0.355, 2.212, 23.302], [5.604, 3.332, 23.008], [9.956, 2.446, 16.78], [3.834, 1.589, 21.068], [0.363, 4.863, 20.178], [5.607, 0.806, 22.821], [9.105, 4.797, 24.402], [0.352, 0.837, 24.774], [5.178, 4.153, 19.937], [0.452, 8.719, 15.668], [9.841, 8.898, 14.202], [3.793, 10.057, 17.052], [2.379, 5.711, 13.716], [3.18, 8.504, 13.15], [0.204, 0.956, 17.546], [8.937, 2.611, 19.248], [3.848, 5.936, 16.559], [7.525, 3.011, 15.048], [1.716, 7.405, 18.991], [6.033, 7.293, 14.848], [0.38, 1.506, 13.712], [3.616, 1.876, 11.027], [2.119, 10.052, 19.386]]}, "structure_after_r2SCAN": {"cell_angstrom": [10.5, 10.5, 30.0], "elements": "O Si O O O O O O O O O O O Si Si Si O O Si Si O O O O Si Si O Si Si O Si O Si O O O O Si O Si Si O O O Si O O O O O Si O O O O O O O Si O Si O Si O O Si Si Si Si O O O O Hf O O O Hf O O O Hf O O Hf O O Hf Hf O O Hf O O O O Hf O O O O Hf Hf O Hf O Hf Hf O Hf O O O Hf O O Hf O O Hf O O O Hf Hf O Hf O O O O Hf Hf O O Hf O O O O O Hf O O Ga O Cs Cs O Ga O O Cs O Cs Cs Cs O", "tags": "10011000111011110011001000001110011011000111110101101001111000011100110012112122211122112221111112212122222121121222112122112111221221122111222111111111111111", "positions_angstrom": [[8.063, 9.262, 12.046], [8.002, 7.991, 6.056], [7.133, 3.147, 7.427], [7.729, 6.859, 9.611], [3.412, 6.87, 10.979], [8.863, 3.274, 5.519], [6.727, 7.056, 5.669], [1.797, 2.548, 8.506], [9.48, 7.076, 12.23], [0.22, 10.374, 16.415], [5.834, 5.304, 10.432], [3.029, 1.208, 6.592], [0.24, 9.376, 11.815], [6.585, 9.588, 11.534], [0.168, 4.359, 10.846], [8.226, 7.04, 17.898], [7.755, 9.486, 5.394], [6.931, 1.698, 5.17], [5.995, 4.814, 11.999], [3.925, 8.24, 11.824], [6.109, 5.636, 7.802], [7.339, 0.576, 7.53], [0.32, 2.792, 10.475], [2.779, 5.827, 8.408], [5.842, 5.8, 6.215], [6.678, 1.872, 8.297], [9.803, 2.257, 7.975], [6.895, 0.259, 5.972], [4.911, 9.084, 9.41], [7.539, 5.268, 12.475], [8.998, 5.573, 11.928], [10.271, 7.116, 8.187], [10.006, 3.238, 6.656], [1.493, 8.055, 9.788], [5.998, 3.171, 11.898], [5.298, 10.439, 5.974], [8.45, 2.108, 12.191], [7.069, 1.984, 11.503], [10.113, 4.796, 7.102], [2.876, 5.554, 6.808], [8.895, 7.682, 8.846], [7.062, 1.991, 9.835], [4.959, 5.289, 13.061], [6.352, 9.656, 9.9], [9.462, 8.668, 12.611], [10.27, 4.585, 12.444], [8.03, 8.326, 7.641], [1.428, 5.296, 10.458], [1.516, 6.285, 6.223], [5.604, 8.375, 12.049], [0.454, 9.274, 10.201], [4.183, 9.732, 8.14], [6.21, 0.612, 11.979], [0.881, 2.665, 6.007], [4.234, 6.1, 6.084], [9.465, 8.885, 9.723], [8.266, 5.461, 18.35], [3.829, 9.374, 10.6], [2.286, 6.568, 9.846], [3.01, 3.944, 6.614], [10.464, 6.344, 6.763], [6.355, 4.455, 5.4], [4.367, 0.51, 7.177], [9.294, 5.085, 10.359], [0.703, 0.313, 9.558], [6.221, 6.321, 9.259], [2.219, 2.569, 6.926], [7.271, 3.165, 5.814], [0.432, 1.88, 9.126], [5.16, 7.535, 9.097], [9.401, 7.14, 5.757], [5.075, 1.674, 8.08], [6.857, 10.005, 20.506], [8.316, 9.988, 24.471], [-0.494, 2.113, 21.3], [-0.361, 7.254, 21.257], [4.815, 8.524, 23.078], [8.456, 5.911, 20.685], [1.315, 0.747, 22.891], [1.316, 3.272, 23.08], [6.566, 0.781, 24.847], [4.9, 0.575, 20.695], [2.143, 5.133, 18.992], [8.429, 7.66, 19.451], [6.564, 7.406, 23.368], [3.064, 6.032, 24.839], [4.496, 9.366, 19.732], [1.282, 6.316, 17.31], [1.316, 9.989, 24.472], [3.067, 8.84, 24.899], [8.314, 0.742, 22.888], [4.054, 5.058, 18.146], [6.506, 1.951, 21.24], [4.904, 6.619, 19.053], [-0.508, 10.116, 21.261], [6.827, 7.804, 17.59], [6.226, 3.158, 19.388], [3.066, 0.782, 24.843], [1.316, 8.522, 23.08], [5.146, 1.531, 19.022], [4.816, 5.998, 22.886], [1.305, 6.065, 20.596], [3.065, 2.157, 23.372], [8.315, 3.267, 23.083], [4.816, 4.741, 24.468], [6.562, 3.592, 24.898], [3.064, 7.408, 23.369], [-0.738, 3.657, 18.35], [6.564, 8.84, 24.894], [6.172, 8.396, 19.512], [0.147, 4.794, 16.974], [-0.433, 3.589, 24.898], [6.477, 7.246, 21.178], [4.816, 9.99, 24.471], [8.317, 8.519, 23.08], [-0.437, 6.03, 24.848], [8.368, 0.946, 20.689], [3.101, 6.754, 21.238], [8.319, 5.991, 22.887], [-0.284, 8.913, 19.773], [1.31, 5.996, 22.889], [3.066, 3.591, 24.897], [5.62, 3.972, 17.622], [1.138, 1.046, 20.677], [-0.435, 7.402, 23.373], [9.443, 7.496, 16.951], [4.954, 5.774, 20.909], [0.538, 2.075, 18.84], [-0.434, 8.838, 24.899], [6.565, 6.033, 24.839], [1.374, 7.73, 15.904], [1.315, 4.74, 24.471], [6.564, 2.154, 23.373], [6.82, 4.75, 20.692], [9.038, 10.394, 18.882], [-0.434, 2.154, 23.372], [4.815, 3.274, 23.077], [9.236, 2.408, 16.846], [3.058, 1.53, 21.144], [-0.422, 4.828, 20.236], [4.818, 0.748, 22.89], [8.316, 4.739, 24.471], [-0.437, 0.779, 24.843], [4.407, 4.116, 20.008], [-0.133, 8.709, 15.811], [9.562, 8.916, 14.169], [3.122, 10.161, 17.219], [2.157, 5.857, 13.753], [3.188, 8.498, 13.158], [-0.534, 0.932, 17.66], [8.165, 2.568, 19.298], [3.105, 5.778, 16.59], [7.053, 3.36, 15.156], [0.934, 7.35, 19.054], [5.364, 7.428, 15.007], [-0.023, 1.658, 14.014], [3.468, 1.847, 11.192], [1.352, 10.013, 19.466]]}, "run_times": ["melt and quench of 2 cells with the learned potential PET-MAD, 64 runs (158 atoms): 3,193 to 6,081 s each on 4 vCPUs (AMD EPYC).", "r²SCAN relaxation, 125 runs (158 atoms): 126 to 1,366 s each on 16 vCPUs (AMD EPYC, Intel Xeon).", "HSE06 single point, 4 runs (158 atoms): 643 to 978 s each on 16 vCPUs (AMD EPYC, Intel Xeon)."]}